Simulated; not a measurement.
{"step": "Al(CH3CH(CH2)CH3)3Cl* + TaCl4* → Al(CH3CH(CH2)CH3)2Cl* + Ta(CH3CH(CH2)CH3)Cl4*", "abbreviations": {"CH3CH(CH2)CH3": "isobutyl, C4H9"}, "face": "Al₃Ta(110)", "about": "Part of a network of reactions for the thermal atomic layer deposition of Al3Ta on itself. The slab was cut from the crystal at rev-vdW-DF2's lattice (a = 3.846, c = 8.550 Å), and is 8.1 Å thick, with its lowest 57% of atoms held and Al outermost. In rev-vdW-DF2 it had the lowest surface energy of 23 endings of 9 low-index faces that aren't polar, each in its smallest cell, at chemical potentials midway between those of the film's equilibria with its two neighbouring solids. In rev-vdW-DF2's tests of this slab with Cl, CO and an adatom, a finer k-mesh than the energies' moved an energy of adsorption by up to 0.01 eV (0.7%), a wider cell (where the site was the same) by 0.01 eV (0.6%), and more held layers by 0.04 eV (2.3%), where the percentages are of those energies' mean size.", "method": "Plane-wave PAW DFT in our DFT code. rev-vdW-DF2 made the structures and vibrations, from starts that learned potentials proposed, and r²SCAN+rVV10, optB88-vdW and RPBE are single points on those structures. optB88-vdW is close kin to rev-vdW-DF2, so their agreement shows little, and RPBE has no dispersion, so it binds large fragments too weakly. A star marks what is adsorbed. Each fragment is alone in its cell on a clean face, where a film that grows is crowded and rough. Energies are electronic, with no zero-point energy unless they say so. The slab is Al88Ta24, with its lowest 64 atoms held, in a cell of 1.86 nm² by 32.5 Å, with a dipole correction. Its k-mesh is 2×2 shifted for structures and 3×3 shifted for energies, which are extrapolated from a Gaussian smearing of 0.2 eV. Each energy had a search for lower electronic states. rev-vdW-DF2's also tested for a magnet, and the other methods have spin only where it found one. Wavenumbers are with the slab held still, so by the reduced mass the stretch of a bond to one of its atoms is too low, by up to about half where that atom is much the lighter. Reactants and products are each at their lowest found, and apart, from runs that aren't among those timed here. Atoms count as bonded within 1.22 times the sum of their covalent radii plus 0.1 Å, and hollows of different stacking aren't told apart.", "search": "The learned potential PET-MAD began 18 scans and 40 guesses with the bonds half made, and refined the lowest, which it also tried at 24 other places. Another learned potential climbed from 32 copies of the lowest tops. DFT tried 4 of the lowest paths, and a lower one may exist. Moves between sites and conformers are taken to be faster than the step. One calculator jumped between all these structures, which is the likely cause of any warning on its trajectory's energy.", "known_errors": ["Against 15 barriers of small molecules on Ru, Rh, Ir and NiAl, derived from measurements (three are those of functionals that match molecular beams, one of them RPBE), the mean absolute error was 0.41 eV (46% of the mean size) in rev-vdW-DF2, 0.50 (55%) in r²SCAN+rVV10, 0.35 (39%) in optB88-vdW and 0.16 (18%) in RPBE. On average rev-vdW-DF2 put the 7 from the gas 0.56 eV (77%) too low, the 5 splittings on the surface 0.29 eV (31%) too low and the 3 recombinations 0.28 eV (22%) too high. In rev-vdW-DF2, 29 differences between them of over 0.2 eV (0.87 on average) were 58% off, and 86% had the right sign. So rev-vdW-DF2 missed our pass mark (0.2 eV and 25%, with differences under 50% off and 85% right in sign). RPBE met it. Trends between faces are barely tested. No measured case had a halogen, a precursor or a large ligand, or was on Mo or a silicide.", "In all 26 whole reactions that were checked against tabulated enthalpies (of metal halides, carbonyls and RuO₄), all four methods put the way from the gaseous precursor to the film too far uphill, by a mean 1.6 to 1.9 eV a molecule (47% to 57% of the mean size). Their spread doesn't show this error, and how it's shared among the steps is unknown.", "A random 162 steps were searched again on PET-MAD alone, about three times as hard and from another seed. In rev-vdW-DF2 its top was over 0.1 eV lower (about 14% of a typical barrier) in 24, and that much higher in 11. Only 10 of the lower ones were converged saddles that lead to the products, and those were at most 0.5 eV lower.", "As a test of the program alone, VASP made r²SCAN+rVV10 single points on the same structures for 1099 steps of smaller fragments without spin. Its barriers differed from our DFT code's by a mean 0.004 eV (0.6% of their mean size), and by at most 0.03."], "outcome": "The top is a saddle that was converged on DFT's forces, with a negative curvature along its mode. DFT relaxations from its two sides gave the structures before and after it. Those could stop at 0.05 eV/Å, so either may be a shelf and no true minimum.", "top_above_the_reactants_eV": {"rev-vdW-DF2": 2.09, "r²SCAN+rVV10": 2.24, "optB88-vdW": 2.1, "RPBE": 2.11, "range": "0.15 eV, 7% of their mean size (0.15 eV without RPBE)"}, "reaction_energy_eV": {"rev-vdW-DF2": 0.49, "r²SCAN+rVV10": 0.3, "optB88-vdW": 0.66, "RPBE": 0.65, "range": "0.36 eV, 69% of their mean size (0.36 eV without RPBE)", "signs": "agree"}, "rates": {"about": "By transition-state theory, at kT/h over the highest in free energy of the top and the two sides, with no tunnelling, diffusion or count of equivalent paths. Where two fragments meet, a constant is per site, and is to be multiplied by both coverages. The adsorbate's atoms vibrate harmonically on a rigid slab, with imaginary modes and those under 50 cm⁻¹ raised to that, which understates the entropy of what is loosely bound.", "°C": [200, 300, 400], "forward": {"rev-vdW-DF2_zero_point_change_to_the_top_eV": 0.06, "rev-vdW-DF2_prefactor_over_the_top_at_300_°C_per_s": "4.1e+11", "log10_rate_constant_per_s": {"rev-vdW-DF2": [-11.3, -7.3, -4.5], "r²SCAN+rVV10": [-12.9, -8.6, -5.6], "optB88-vdW": [-11.4, -7.4, -4.5], "RPBE": [-11.5, -7.5, -4.6], "range": [1.6, 1.3, 1.1], "range_without_RPBE": [1.6, 1.3, 1.1]}}, "backward": {"rev-vdW-DF2_zero_point_change_to_the_top_eV": 0.03, "rev-vdW-DF2_prefactor_over_the_top_at_300_°C_per_s": "1.8e+12", "log10_rate_constant_per_s": {"rev-vdW-DF2": [-5.1, -2.1, 0.1], "r²SCAN+rVV10": [-8.8, -5.1, -2.5], "optB88-vdW": [-3.4, -0.7, 1.3], "RPBE": [-3.7, -0.9, 1.1], "range": [5.4, 4.4, 3.8], "range_without_RPBE": [5.4, 4.4, 3.8]}}}, "in_rev-vdW-DF2": {"apart": {"Al(CH3CH(CH2)CH3)3Cl*": "Cl to 1 Al", "TaCl4*": "Ta to 4 Al and 1 Ta; Cl to 1 Al (×4)", "Al(CH3CH(CH2)CH3)2Cl*": "Al to 2 Al and 1 Ta; C to 1 Al; Cl to 1 Al", "Ta(CH3CH(CH2)CH3)Cl4*": "Ta to 4 Al and 1 Ta; Cl to 1 Al (×4)"}, "along_the_path": {"before": {"eV_against_the_top_on_the_structures_mesh": -2.0, "parting_Al1–C28_Å": 2.0, "forming_C28–Ta42_Å": 6.1, "bonded": "Cl to 1 Al (×5); Ta to 4 Al and 1 Ta"}, "top": {"eV_against_the_top_on_the_structures_mesh": 0.0, "parting_Al1–C28_Å": 2.32, "forming_C28–Ta42_Å": 2.52, "bonded": "Cl to 1 Al (×4); Ta to 4 Al and 1 Ta; Cl to 2 Al"}, "after": {"eV_against_the_top_on_the_structures_mesh": -0.87, "parting_Al1–C28_Å": 4.45, "forming_C28–Ta42_Å": 2.3, "bonded": "Cl to 1 Al (×5); Ta to 4 Al and 1 Ta"}}, "at_the_top": {"bonds_to_the_slab_Å": {"Cl41–Al(s)": [2.46], "Ta42–Ta(s)": [2.82], "Ta42–Al(s)": [2.91, 2.97, 2.98, 3.19], "Cl43–Al(s)": [2.35], "Cl44–Al(s)": [2.33], "Cl45–Al(s)": [2.28], "Cl46–Al(s)": [2.5, 2.5]}, "own_bonds_Å": {"Al1–C2": 1.98, "C2–C5": 1.54, "C5–C7": 1.53, "C5–C11": 1.53, "Al1–C15": 1.99, "C15–C18": 1.54, "C18–C20": 1.53, "C18–C24": 1.53, "Al1–C28": 2.32, "C28–C31": 1.53, "C31–C33": 1.53, "C31–C37": 1.53, "Al1–Cl41": 2.37, "C28–Ta42": 2.52, "Ta42–Cl43": 2.55, "Ta42–Cl44": 2.59, "Ta42–Cl45": 2.65, "Ta42–Cl46": 2.68}, "bader_charge_e": -2.61, "bader_charges_e": {"Al1": 2.21, "C2": -0.67, "C5": 0.09, "C7": 0.02, "C11": 0.03, "C15": -0.66, "C18": 0.1, "C20": 0.02, "C24": 0.02, "C28": -0.61, "C31": 0.09, "C33": 0.02, "C37": 0.02, "Cl41": -0.87, "Ta42": 1.11, "Cl43": -0.74, "Cl44": -0.75, "Cl45": -0.77, "Cl46": -0.83}, "work_function_eV": {"clean": 4.01, "with_it": 4.33}, "d_band_centre_of_the_bonded_atoms_when_clean_eV": 0.47, "largest_move_of_a_slab_atom_Å": 0.86, "wavenumbers_cm-1": "318i 32 39 50 52 56 59 66 67 75 82 89 91 98 100 105 115 124 128 134 137 141 147 158 165 176 183 186 196 200 214 223 229 234 241 242 244 250 260 263 267 273 293 327 350 352 366 387 394 411 460 478 542 600 635 657 677 795 797 807 868 892 895 898 914 930 939 942 946 953 955 999 1009 1017 1052 1098 1146 1152 1161 1162 1166 1172 1190 1193 1300 1302 1306 1309 1315 1325 1344 1347 1348 1349 1364 1367 1376 1390 1391 1432 1433 1434 1441 1441 1443 1451 1451 1451 1454 1455 1460 2864 2881 2884 2887 2895 2925 2928 2930 2930 2932 2936 2937 2949 2957 2984 2987 2989 2991 2993 2995 2997 2998 2999 3004 3007 3032 3097", "structure_Å": "Al1 0.00 0.00 4.71; C2 0.41 -1.39 6.06; H3 1.02 -0.93 6.86; H4 1.07 -2.16 5.60; C5 -0.80 -2.09 6.70; H6 -1.46 -1.31 7.13; C7 -1.61 -2.89 5.68; H8 -2.03 -2.25 4.88; H9 -0.98 -3.65 5.20; H10 -2.45 -3.41 6.16; C11 -0.36 -3.00 7.86; H12 0.19 -2.43 8.62; H13 -1.22 -3.48 8.35; H14 0.30 -3.80 7.49; C15 -1.70 1.04 4.76; H16 -1.97 1.28 3.72; H17 -2.41 0.25 5.07; C18 -1.92 2.28 5.64; H19 -3.01 2.52 5.62; C20 -1.19 3.51 5.10; H21 -0.10 3.35 5.10; H22 -1.39 4.40 5.72; H23 -1.50 3.74 4.07; C24 -1.56 2.01 7.10; H25 -0.48 1.80 7.21; H26 -1.79 2.88 7.74; H27 -2.11 1.14 7.50; C28 1.94 1.02 3.97; H29 1.76 0.01 3.58; H30 1.16 1.78 3.90; C31 3.00 1.27 5.04; H32 3.73 2.00 4.64; C33 2.41 1.95 6.29; H34 1.86 2.87 6.03; H35 3.21 2.22 7.00; H36 1.71 1.27 6.82; C37 3.80 0.03 5.44; H38 4.36 -0.38 4.59; H39 4.52 0.27 6.23; H40 3.13 -0.77 5.82; Cl41 -0.38 -1.18 2.69; Ta42 2.64 1.38 1.57; Cl43 2.76 3.80 2.37; Cl44 5.09 1.58 2.38; Cl45 3.39 -1.07 2.22; Cl46 0.10 2.17 1.88; Al(s) 0.26 0.00 0.63; Ta(s) 3.03 1.32 -1.23; Al(s) 3.26 3.89 0.08; Al(s) 2.69 -1.17 0.04; Al(s) 5.40 2.09 0.12; Al(s) -1.54 2.13 -0.02"}}, "notes": ["Whatever has over nine atoms other than H is in a wider cell than the rest. Each energy is taken against its own cell's clean slab."], "doubts": ["Some of these results are doubtful; see the notes after them."], "notes_on_the_results": {"doubts": ["TaCl4* had the program's warning on its electronic state: unconfirmed state.", "Al(CH3CH(CH2)CH3)2Cl* has a pose 0.11 eV lower in rev-vdW-DF2 that counts as broken, though its Al–C distance is only 2.76 Å, so its energy depends on where a bond is taken to end.", "The top moves an atom of the slab by 0.86 Å, so it doesn't simply lie on the face as that was cut."]}, "run_times": ["a search for a fragment's poses with the learned potential PET-MAD (153 atoms): 1,219 s on 16 vCPUs (AMD EPYC).", "a search for a step's saddles with the learned potential PET-MAD (158 atoms): 5,971 s on 16 vCPUs (Intel Xeon).", "a run of our DFT code that needed more memory, 9 runs (158 atoms): 256 to 3,045 s each on 16 vCPUs (AMD EPYC, Intel Xeon).", "rev-vdW-DF2 search for a saddle and its ends in our DFT code, with the learned potential PET-MAD choosing the steps (158 atoms): 4,498 s on 32 vCPUs (Intel Xeon).", "rev-vdW-DF2 relaxation of a slab in our DFT code (112 atoms): 74 s on 16 vCPUs (AMD EPYC).", "rev-vdW-DF2 single point on a slab in our DFT code, with a search for lower electronic states, 2 runs (112 atoms): 92 to 650 s each on 16 vCPUs (AMD EPYC).", "r²SCAN+rVV10 single point on a slab in our DFT code, with a search for lower electronic states, 2 runs (112 to 158 atoms): 235 to 390 s each on 16 vCPUs (AMD EPYC).", "optB88-vdW single point on a slab in our DFT code, with a search for lower electronic states, 2 runs (112 to 158 atoms): 78 to 160 s each on 16 vCPUs (AMD EPYC).", "RPBE single point on a slab in our DFT code, with a search for lower electronic states, 2 runs (112 to 158 atoms): 94 to 150 s each on 16 vCPUs (AMD EPYC).", "searches for saddles and their ends with a learned potential, and not DFT (158 atoms): 37 s on one shared H100.", "rev-vdW-DF2 search for a saddle and its ends in our DFT code, with the learned potential PET-MAD choosing the steps (158 atoms): 5,471 s on 16 vCPUs (AMD EPYC).", "rev-vdW-DF2 single point on a slab in our DFT code, with a search for lower electronic states (158 atoms): 323 s on 32 vCPUs (Intel Xeon).", "rev-vdW-DF2 force constants of an adsorbate by finite differences in our DFT code, 8 runs (158 atoms): 1,176 to 6,139 s each on 32 vCPUs (AMD EPYC, Intel Xeon)."]}